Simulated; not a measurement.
{"formula": "AgScCr2O8", "space_group": "I-4m2", "property": "Seebeck coefficient against doping and temperature", "of": {"carriers": "holes"}, "method": {"name": "Boltzmann equation at a constant relaxation time, on HSE06's bands with spin–orbit coupling, as our own script fitted them to its levels and r²SCAN's", "program": "The DFT code and BoltzTraP2 26.3.1", "known_error": "In our tests on 16 doped crystals with gaps under 1 eV in r²SCAN, it missed 66 measured coefficients by 20 μV/K in the median, and nine in ten by under 70."}, "notes": ["BoltzTraP2 interpolated the bands from 55 k-points that symmetry leaves distinct, and misses further points near the edges by about 1 meV.", "Each mass is that of one parabolic band with as many holes and the same conductivity or Seebeck coefficient.", "The values without an axis are for grains of all orientations side by side.", "While one sign of carrier conducts, the coefficient depends on how the relaxation time changes with energy, and not on its length. The second set of values has scattering in proportion to the density of states, which in doped crystals missed measurements by more, nearly always falling short, and sometimes had the wrong sign.", "The highest power factor is sought among the dopings of 10¹⁷ to 10²¹ per cm³ that give the coefficient the carriers' own sign, and leave the Fermi level within 0.5 eV of the gap.", "Doping only moves the Fermi level in the static crystal's bands, which is crude at 10²¹ per cm³. Phonon drag and polarons are left out, and whether the crystal can be so doped or so heated isn't calculated."], "caution": "Some of these results are doubtful; see the notes after them.", "values": {"net_doping_per_cm3": [1e+18, 1e+19, 1e+20, 1e+21], "seebeck_coefficient_microvolt_per_K": {"300 K": [611, 413, 223, 76], "600 K": [705, 507, 311, 129], "900 K": [750, 552, 354, 160]}, "seebeck_coefficient_with_scattering_by_density_of_states_microvolt_per_K": {"300 K": [546, 348, 161, 17], "600 K": [639, 440, 245, 63], "900 K": [691, 494, 296, 103]}, "seebeck_coefficient_by_axis_microvolt_per_K": {"a": {"300 K": [610, 412, 222, 75], "600 K": [704, 505, 309, 127], "900 K": [748, 550, 352, 158]}, "c": {"300 K": [612, 415, 224, 80], "600 K": [708, 510, 314, 133], "900 K": [752, 554, 356, 162]}}, "conductivity_over_relaxation_time_1e18_per_ohm_m_s": {"300 K": [0.0096, 0.096, 0.93, 6.8], "600 K": [0.0065, 0.065, 0.63, 4.9], "900 K": [0.0043, 0.043, 0.42, 3.5]}, "conductivity_over_relaxation_time_by_axis_1e18_per_ohm_m_s": {"a": {"300 K": [0.0097, 0.096, 0.93, 6.8], "600 K": [0.0065, 0.064, 0.63, 4.8], "900 K": [0.0042, 0.042, 0.41, 3.4]}, "c": {"300 K": [0.0096, 0.095, 0.92, 6.9], "600 K": [0.0066, 0.066, 0.64, 5.0], "900 K": [0.0044, 0.044, 0.43, 3.6]}}, "undoped_seebeck_coefficient_microvolt_per_K": {"900 K": -605}, "undoped_seebeck_coefficient_with_scattering_by_density_of_states_microvolt_per_K": {"900 K": -865}, "undoped_seebeck_coefficient_by_axis_microvolt_per_K": {"a": {"900 K": -615}, "c": {"900 K": -585}}, "undoped_conductivity_over_relaxation_time_1e18_per_ohm_m_s": {"900 K": 0.00013}, "undoped_conductivity_over_relaxation_time_by_axis_1e18_per_ohm_m_s": {"a": {"900 K": 0.00013}, "c": {"900 K": 0.00013}}, "undoped_carriers_of_each_sign_per_cm3": {"900 K": 6800000000000000.0}, "fermi_level_below_the_valence_band_top_eV": {"300 K": [-0.12, -0.06, 0.01, 0.11], "600 K": [-0.31, -0.19, -0.07, 0.08], "900 K": [-0.53, -0.35, -0.17, 0.02]}, "conductivity_mass_in_electron_masses": {"300 K": [2.9, 2.9, 3.0, 4.1], "600 K": [4.3, 4.3, 4.5, 5.8], "900 K": [6.6, 6.6, 6.8, 8.2]}, "seebeck_mass_in_electron_masses": {"300 K": [2.5, 2.5, 2.5, 2.6], "600 K": [2.6, 2.6, 2.6, 2.5], "900 K": [2.4, 2.4, 2.4, 2.2]}, "highest_power_factor_over_relaxation_time_1e10_W_per_m_K2_s": {"300 K": 5.3, "600 K": 9.2, "900 K": 9.2}, "doping_at_that_power_factor_per_cm3": {"300 K": 3e+20, "600 K": 5e+20, "900 K": 7e+20}, "seebeck_coefficient_at_that_power_factor_microvolt_per_K": {"300 K": 148, "600 K": 178, "900 K": 192}, "gap_of_these_bands_eV": 1.73}, "structure": {"cell": {"a": 6.974, "c": 6.085}, "sites": [["Ag", "2a", 0, 0, 0], ["Sc", "2c", 0, 0.5, 0.25], ["Cr", "2b", 0, 0, 0.5], ["Cr", "2d", 0, 0.5, 0.75], ["O", "8i", 0.1965, 0, 0.6505], ["O", "8i", 0.3209, 0, 0.0729]], "relaxed_in": "r²SCAN", "starting_structure": "a calculated one from the Alexandria database"}, "ground_state": {"method": "r²SCAN", "program": "dft", "energy_above_hull_meV_per_atom": 35, "magnetic_order": "none"}, "notes_on_the_results": {"notes": ["The bands are r²SCAN's, corrected by a fit to HSE06's own levels at 38 k-points. Near the edges the fit misses a point that is left out of it by about 4 meV, on average.", "The bands have a gap of 1.73 eV, against a gap of 0.79 eV in r²SCAN with spin–orbit coupling.", "Within 0.3 eV of their top, the valence bands have maxima at Γ (one valley).", "The undoped values hang on the gap, and the coefficient above all on the assumption that electrons and holes have the same relaxation time. At 900 K they hold only for a perfect crystal, since a real one's defects can outnumber so few carriers. At 900 K the coefficient can be tens of μV/K off, since the sums count no state over 18 kT from the Fermi level. At 300 and 600 K the gap is too wide for the sums to give them.", "The remaining notes are on the crystal's structure and ground state.", "At its size, the gap in r²SCAN is typically 20 to 40% too narrow, by our tests, and can be under half the real one."]}, "run_times": {"this_property": ["r²SCAN+SOC single point with band energies, 4 runs (12 atoms, 5×5×5 k-mesh): from 5 s (bands at 6 k-points) to 19 s (bands at 36 k-points) on 16 vCPUs, summing to 47 s.", "Gaussian-process model of a hybrid's correction to the bands, 3 runs: 1 to 2 s each on 4 vCPUs (AMD EPYC), summing to 5 s.", "HSE06+SOC single point with band energies, 2 runs (12 atoms, 3×3×3 k-mesh, light settings): 68 s (bands at 14 k-points) and 2.2 min (bands at 18 k-points) on 16 vCPUs.", "BoltzTraP2, band interpolation and Boltzmann transport (12 atoms, 18 bands, 55 irreducible k-points): 9 s on 4 vCPUs (AMD EPYC).", "BoltzTraP2, band interpolation and search for valleys (12 atoms, 18 bands, 55 irreducible k-points): 3 s on 4 vCPUs (AMD EPYC).", "Together these used 67 vCPU-minutes."]}}